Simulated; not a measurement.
{"formula": "K3Sc3HfSe8", "space_group": "R-3m", "property": "refractive index and optical absorption", "method": {"name": "r²SCAN+rVV10 by independent particles, moved to HSE06's gap, without excitons, local fields, phonons or spin–orbit coupling", "program": "dft", "known_error": "In our tests on 54 crystals with direct gaps over 1.2 eV, it missed the refractive index measured below the gap by 3% on average, while Abbe numbers were about a quarter too high, and absorption near the edge was often only half the measured."}, "notes": ["The onsets share the error of HSE06's gap. In our tests on 150 semiconductors to which it gave 1 to 4 eV, HSE06 missed the measured gap by 0.3 eV on average, and was up to about 1 eV too narrow in ionic ones.", "The remaining notes are on the crystal's structure and ground state.", "The gap in r²SCAN+rVV10 is typically 20 to 30% too narrow, by our tests.", "With spin–orbit coupling a gap in r²SCAN+rVV10 is usually too narrow, so it needn't be nearer the real one than the gap without."], "caution": "Some of these results are doubtful; see the notes after them.", "values": {"refractive_index_at_long_wavelengths": 2.47, "electronic_permittivity": 6.08, "refractive_index_at_589_nm": 2.75, "refractive_index_at_589_nm_by_polarisation": {"across c": 2.89, "along c": 2.45}, "birefringence_at_long_wavelengths": 0.251, "birefringence_at_589_nm": 0.442, "abbe_number": null, "onset_of_direct_absorption_at_1_per_μm_eV": 2.73, "onset_above_band_gap_eV": 0.77, "onset_of_direct_absorption_at_10_per_μm_eV": 2.84, "direct_absorption_at_589_nm_per_μm": 0.12, "efficiency_of_an_ideal_solar_cell_0.5_μm_thick_by_direct_absorption_percent": 11.4}, "structure": {"cell": {"a": 7.808, "c": 22.969}, "sites": [["K", "9d", 0.5, 0, 0.5], ["Sc", "9e", 0.5, 0, 0], ["Hf", "3a", 0, 0, 0], ["Se", "6c", 0, 0, 0.2679], ["Se", "18h", 0.1653, 0.8347, 0.0654]], "relaxed_in": "r²SCAN+rVV10", "starting_structure": "a calculated one from the Alexandria database"}, "ground_state": {"method": "r²SCAN+rVV10", "program": "dft", "energy_above_hull_meV_per_atom": 1, "magnetic_order": "none"}, "notes_on_the_results": {"notes": ["Every transition is moved up by 0.52 eV, which makes the least direct gap 1.96 eV, as in HSE06. That is also its band gap.", "The transition across r²SCAN+rVV10's least direct gap, at Γ, is weak: its Kane energy 2|p|²/m is 0.03 eV, as a mean over polarisations (0.05 across c and 0.00 along c). That is summed over the 2 transitions within about 0.03 eV of the lowest. The first transition at that point whose mean Kane energy is 1 eV or more lies 0.80 eV higher.", "Direct absorption that is under 1 per μm, but can still matter in a thick piece, begins at the least direct gap of 1.96 eV.", "Some polarisation reaches 1 per μm at 2.35 eV, and at 3.09 eV all of them do, a spread of 0.74 eV. By axis, it is first reached at 2.35 eV across c and 3.09 eV along c.", "Up to 9 eV, the mean ε₂, smoothed by 0.1 eV, has peaks of 9.6 at 3.4 eV, 8.3 at 5.2 eV, 6.7 at 6.2 eV and 5.6 at 8.2 eV.", "Light of 589 nm lies above the direct gap, so the index there is the real part of a complex one, which we haven't tested and which can change fast with the wavelength. The mean index rises by 0.3109 from 656 to 486 nm, for an Abbe number of 5.6, which doesn't count, since the crystal absorbs at or near those wavelengths.", "Sunlight (AM1.5G) offers 15.4 mA/cm² above the band gap of 1.96 eV, of which a film 500 nm thick on a mirror, with no reflection at its front, absorbs 7.5. With only the radiative loss of a perfect absorber with that gap, a film's efficiency would be 11.4%.", "Spin–orbit coupling, which is left out, narrows the least direct gap by 0.17 eV, and may move the onsets by as much. The absorption at 589 nm could then be much stronger."]}, "run_times": {"this_property": ["HSE06 single point with band energies (15 atoms, 50 k-points, bands at 2 k-points): 67 s on 16 vCPUs (Intel Xeon).", "r²SCAN+rVV10 single point with independent-particle optics (15 atoms, 50 k-points, 200 bands, k·p interpolation between the k-points): 88 s on 4 vCPUs (Intel Xeon).", "r²SCAN+rVV10 single point with independent-particle optics (15 atoms, 50 k-points, 1 k-point for the optics, 44 empty bands): 46 s on 4 vCPUs (Intel Xeon).", "Together these used 27 vCPU-minutes."]}}